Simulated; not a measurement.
{"formula": "La2MgZnTe5", "space_group": "Cmc2_1", "property": "point defect", "of": {"defect": "Al on Zn's site"}, "method": {"name": "HSE06 supercell at one k-point, with the atoms held where r²SCAN+rVV10 left them after a search in PBEsol, and corrected for its size", "program": "VASP 6.6.1, with our DFT code for the band gap and the permittivities, and pydefect 0.10.1 for the correction"}, "notes": ["Charges from +1 to −1 were calculated, in a supercell of 54 atoms whose images lie 11.5 Å apart. There, at one mean-value k-point, away from Γ, VASP relaxed ten defect structures with PBEsol, and then, with r²SCAN+rVV10, the best at each charge that the defect held. A relaxation stops, often at its first step in the second functional, once it is predicted to gain under 4 meV more in the first or 8 meV in the second, and that gain is counted. One that runs out of steps may have up to 50 meV left. The size correction (after Kumagai and Oba) uses a static permittivity of 19 to 20 by axis.", "Only the nearest neighbours are listed, so longer bonds may be left out.", "A shallow level's depth isn't the hybrid's own, since the model takes its mass and permittivity from the study in r²SCAN.", "The remaining notes are on the crystal's structure and ground state.", "Without spin–orbit coupling, a narrow gap in r²SCAN+rVV10 of a compound of Sb, Te, Hg or Tl can be too wide as well as too narrow.", "With spin–orbit coupling a gap in r²SCAN+rVV10 is usually too narrow, so it needn't be nearer the real one than the gap without."], "caution": "Some of these results are doubtful; see the notes after them.", "values": {"host_band_gap_eV": 1.37, "stable_charges": [1, 0], "further_charges_may_be_stable": true, "transition_levels": [{"charges": "+1/0", "above_valence_band_eV": 1.34, "below_conduction_band_eV": 0.04, "kind": "shallow donor"}]}, "structure": {"cell": {"a": 4.366, "b": 19.011, "c": 12.95}, "sites": [["La", "4a", 0, 0.1132, 0], ["La", "4a", 0, 0.1307, 0.3839], ["Mg", "4a", 0, 0.2025, 0.6738], ["Zn", "4a", 0, 0.4367, 0.2318], ["Te", "4a", 0, 0.0468, 0.6246], ["Te", "4a", 0, 0.2861, 0.0231], ["Te", "4a", 0, 0.3103, 0.3335], ["Te", "4a", 0, 0.3544, 0.688], ["Te", "4a", 0, 0.4977, 0.9078]], "relaxed_in": "r²SCAN+rVV10", "starting_structure": "a calculated one from the Alexandria database"}, "ground_state": {"method": "r²SCAN+rVV10", "program": "our DFT code", "energy_above_hull_meV_per_atom": 21, "magnetic_order": "none"}, "notes_on_the_results": {"notes": ["VASP then ran HSE06 on two of the defect's structures and on the perfect cell, with the atoms held. Those are the states that were stable in r²SCAN or might become so, and the hybrid hasn't tested any other charge. The valence-band top is the perfect cell's highest level, moved by r²SCAN's step from its k-point to the true top, and the gap of 1.4 eV is HSE06's by our DFT code. These values leave out spin–orbit coupling, which narrows the ground state's gap by 0.20 eV.", "As the Fermi level rises through the gap, the defect's charge goes from +1 to 0. (+1/0) is shallow: no deeper state of its electron was found, and a hydrogen-like model with a calculated band mass of 0.97 free-electron masses binds it by roughly 0.035 eV. No negative state was found to be stable in the gap.", "Counting from the valence-band top, the study from r²SCAN+rVV10's energies, in the same gap, has (+1/0) shallow, about 0.035 eV from the conduction-band bottom by a hydrogen-like model.", "At a charge of +1, it has 4 Te at 2.61 to 2.66 Å, where Zn had 4 Te at 2.60 to 2.74 Å.", "Much of the conduction-band bottom lies on La, whose 4f levels r²SCAN+rVV10 misplaces, so the defect's levels are less sure than usual. At a charge of −1 the extra electrons spread widely from each of the search's usual starting structures that settled in PBEsol, whose conduction band lies too low. So four distorted starting structures were relaxed again at a k-point where that band lies 0.11 eV higher. None gave a settled structure with those electrons localised in the gap. A DX centre isn't ruled out."], "on_the_method": {"known_error": "Twenty donors' levels were 0.13 eV from measured ones on average, but the eight deeper than 0.1 eV were 0.3 off and the worst 1.2."}}, "run_times": {"this_property": ["Our DFT code, r²SCAN single point, 2 runs (18 atoms): 21 s (20 k-points) and 51 s (80 k-points) on 4 vCPUs (AMD EPYC).", "Our DFT code, r²SCAN single point with band energies (18 atoms, 20 k-points, bands at 48 k-points): 22 s on 16 vCPUs (AMD EPYC).", "Our DFT code, r²SCAN single point with band energies, 2 runs (18 atoms): 28 s (60 k-points, bands at 4 k-points) and 34 s (20 k-points, bands at 16 k-points) on 4 vCPUs (AMD EPYC).", "Our DFT code, HSE06 single point with band energies (18 atoms, 48 k-points, bands at 1 k-point): 13 min on 32 vCPUs (AMD EPYC).", "Our DFT code, r²SCAN DFPT Γ-point phonons, permittivity and Born charges with their ground state (18 atoms, 81 k-points, further k-points of its own for the field's response): 5.0 min on 16 vCPUs (AMD EPYC).", "pydefect, finite-size charge corrections, 11 runs: 2 to 3 s each on 4 vCPUs, summing to 25 s.", "Its runs, timed or not, include those on the perfect crystal, and the semilocal search for the defect's structures."]}}